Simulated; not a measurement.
{"formula": "AgCuS4", "space_group": "P2/c", "property": "plasma frequency and Fermi velocity", "method": {"name": "r²SCAN", "program": "The DFT code and BoltzTraP2 26.3.1", "known_error": "In our tests on 28 metals, its plasma frequencies missed the measured ones by 13% in the median and were mostly too high, most of all in the magnets Fe and FeSn, at 1.7 and 2.6 times the measured."}, "notes": ["BoltzTraP2 interpolated the bands from 1785 irreducible k-points. The sums over the Fermi surface are at 300 K, without spin–orbit coupling. The plasma frequency is Drude's, unscreened. All electrons are taken to have one mean free path λ, which isn't calculated. Correlations that make electrons heavier are left out.", "The remaining notes are on the crystal's structure and ground state.", "r²SCAN puts Cu's and Ag's filled d levels too high, so such a compound's gap is typically 0.6 to 1.1 eV too narrow, and can close."], "caution": "Some of these results are doubtful; see the notes after them.", "structure": {"cell": {"a": 7.837, "b": 4.089, "c": 8.502, "beta": 121.31}, "sites": [["Ag", "2e", 0, 0.0081, 0.25], ["Cu", "2b", 0.5, 0.5, 0], ["S", "4g", 0.2321, 0.4364, 0.2125], ["S", "4g", 0.3039, 0.1709, 0.0495]], "relaxed_in": "r²SCAN", "starting_structure": "a calculated one from the Alexandria database"}, "values": {"plasma_frequency_eV": 0.41, "rms_fermi_velocity_1e5_m_per_s": 1.84, "resistivity_times_mean_free_path_1e-16_ohm_m2": 572, "lowest_plasma_frequency_eV": 0.28, "highest_plasma_frequency_eV": 0.47, "resistivity_times_mean_free_path_along_best_axis_1e-16_ohm_m2": 457, "resistivity_times_mean_free_path_along_worst_axis_1e-16_ohm_m2": null}, "ground_state": {"method": "r²SCAN", "program": "dft", "energy_above_hull_meV_per_atom": 57, "magnetic_order": "none"}, "notes_on_the_results": {"notes": ["The plasma frequency is 0.47 eV at 8° from the normal to the bc plane, 0.46 at 8° from c and 0.28 along b, with a root mean square of 0.41. On their own k-mesh, these sums have 0.037 states per eV and atom at the Fermi level.", "The resistivity times λ is 457 × 10⁻¹⁶ Ω m² at 10° from the normal to the bc plane, 471 at 10° from c and 1100 along b, with a harmonic mean of 572. A product of over 999 isn't given as a value, since it is only rough, and the k-mesh's noise can make it far too low.", "In this method it has few carriers, whose number rests on a slight overlap of the bands, so these figures are only rough."]}, "run_times": {"this_property": ["r²SCAN single point with band energies, 8 runs (12 atoms, 200 k-points): from 10 s (bands at 252 k-points) to 26 s (bands at 893 k-points) on 16 vCPUs (AMD EPYC), summing to 2.4 min.", "BoltzTraP2, band interpolation and Boltzmann transport, 4 runs (12 atoms, 4 bands): from 3 s (104 irreducible k-points) to 17 s (1,785 irreducible k-points) on 4 vCPUs (AMD EPYC), summing to 28 s.", "Together these used 41 vCPU-minutes."]}}